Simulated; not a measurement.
{"molecule": "Ti(OMe)3(OSiMe3)", "what": "How trimethoxo(trimethylsiloxo)titanium ionises, takes up an electron and breaks into ions, in the gas", "formula": "C6H18O4SiTi", "ligands": {"OMe": "methoxo", "OSiMe3": "trimethylsiloxo"}, "about": "Each species is calculated as one molecule in vacuum, in its lowest form found. Molecules are chosen to fill series, and some have never been made.", "series": ["The ions of M(OMe)3(OSiMe3), in the gas", "The ions of Ti(OMe)3X, in the gas", "Ions by the loss of OMe from M(OMe)3(OSiMe3), in the gas", "Ions by the loss of OMe from Ti(OMe)3X, in the gas", "Ions by the loss of OSiMe3 from M(OMe)3(OSiMe3), in the gas", "Ions by the loss of X from Ti(OMe)3X, in the gas"], "method": {"program": "PySCF 2.15.1, with density fitting. Our own code converges most of its orbitals, by direct minimisation, moves the atoms, and does some of its sums in a faster order.", "structures": "Relaxed in ωB97X-D3(BJ) and def2-TZVP (def2-SVP on C and H past 12 atoms), with core potentials beyond Kr, and with diffuse s and p functions for an anion. Differences of its forces gave the harmonic vibrations. Hirshfeld's charges and spins rest on spherical, spin-restricted Hartree–Fock atoms in their ground configurations, with fractional fillings.", "search": "A neutral's shapes, conformers and spins were searched with the learned potential OrbMol-v2, and then with DFT. Each ion was relaxed in its likely spins, first in def2-SVP, from the neutral's structure, from forms that the potential proposed and, with up to 8 atoms, from stretched and bent ones. It's the lowest form that any start reached, even if its bonds changed. Other isomers weren't searched for, and may lie lower.", "energies": "Differences of single points on those structures, with all electrons and scalar relativity (X2C), in x2c-TZVPPall with diffuse s, p and d functions (on H, x2c-TZVPall with a diffuse s). Each electronic state is the lowest found in ωB97X-D3(BJ), and the other methods start from it. Open shells are unrestricted, and so is a singlet where that was found to lower it. The main method is ωB97M-V, whose VV10 term is added after convergence, and B2GP-PLYP is a double hybrid. Each species has the spin that is lowest in ωB97M-V, unless all three other functionals put another lower. PBE0, and r²SCAN more so, tend to spread a hole or an extra electron too widely, which makes such ions too stable. An anion counts only if it holds its electron, in ωB97M-V and at its own structure, since the energy of one that doesn't depends on the basis.", "shared_terms": "Every method's value includes the same spin–orbit shift, from two-component X2C with Boettger's screening, in a split-valence basis, with 30% exact and 70% non-collinear Slater exchange, whose spin part is scaled where a transition metal's spin would otherwise change. In tests that scaling itself lowered a state by up to 0.14 eV (2% of an ionisation energy), and which states had it isn't recorded. The shift can also miss much of a degenerate level's lowering, which matters most in small radicals of heavy metals. Adiabatic values and thresholds are for 0 K, with the same unscaled zero-point energies. Vertical ones have none. An affinity is positive where the anion lies below the neutral.", "neutrals_whose_search_was_refined_in_PBE0-D3(BJ)_in_dft": ["Ti(OMe)3(OSiMe3)", "OCH3", "Ti(OMe)3", "OSiMe3"]}, "checks_against_measurements": ["On 24 measured vertical ionisation energies of transition metals' compounds (d⁰ and d¹⁰ halides and oxides, metallocenes and two carbonyls), ωB97M-V is off by a mean of 0.22 eV (2.3%), which passes the limit of 5% that was set beforehand, as do its trends. It had no case like this one, so this counts as unchecked.", "On 23 measured adiabatic ionisation energies of transition metals' compounds (small oxides, carbonyls, Cp compounds and three monofluorides), ωB97M-V is off by a mean of 0.22 eV (2.9%), which passes the limit of 5% that was set beforehand, as do its trends. It had no case like this one, so this counts as unchecked.", "On 36 measured adiabatic electron affinities of transition metals' compounds (mostly oxides and carbonyls, with only two halides), ωB97M-V is off by a mean of 0.20 eV (9.8%), which passes the limit of 12% that was set beforehand, as do its trends. It had no case like this one, so this counts as unchecked.", "On 14 measured vertical detachment energies (two thirds of them of metal halides' closed-shell anions), ωB97M-V is off by a mean of 0.13 eV (2.7%), but that is too few to judge. It gave no value for 1 more. Its mean signed error is -2.0%, and its largest is 0.22 eV. Its differences between related molecules are 17% off, and 5 of the 5 that are clearly not zero have the right sign. The other methods' mean errors are PBE0-D3(BJ) 11.1% on 14, r²SCAN-D4 15.0% on 14, B2GP-PLYP-D3(BJ) 5.4% on 14, CCSD(T) 1.2% on 14.", "On 16 measured thresholds of dissociative ionisation (of halomethanes, three hydrides and three carbonyls), ωB97M-V is off by a mean of 0.25 eV (2.1%), which passes the limit of 3% that was set beforehand, as do its trends. It had no case like this one, so this counts as unchecked.", "Vertical affinities and the other thresholds have no check of their own."], "check_of_the_search": "120 of these molecules, of up to 25 atoms, were drawn at random and calculated again from other starts, with twice the search. Of 63 main-group ones, 59 kept their ionisation energies and adiabatic affinity within 0.05 eV (about 0.5% of an ionisation energy), and in 1 a value changed by over 0.2 eV or only one search found the ion. Of 57 with a transition metal, 54 kept their ionisation energies and adiabatic affinity within 0.05 eV (about 0.5% of an ionisation energy), and in none a value changed by over 0.2 eV or only one search found the ion.", "check_in_a_second_code": "Psi4 1.11 repeated ωB97M-V's single points for 56 small molecules drawn at random, from its own first guess and with no search for the electronic state. Of 99 adiabatic ionisation energies and affinities, 88 agree within 0.02 eV (about 0.2% of an ionisation energy, or 1% of an affinity), and 9 differ by over 0.1 eV. In 8 of those Psi4's total energies are the higher, as they would be if it stopped in a higher state. The median difference is 0.3 meV. ", "doubts": ["For 53 smaller compounds of Ti(IV), ωB97M-V's adiabatic affinities were a median 0.24 eV (14%) above CCSD(T)'s, its covalent bond energies 0.31 eV (8%) below, and its thresholds of attachment 0.37 eV (15%) below. The double hybrid's medians were within about 0.1 eV."], "ionisation": {"vertical_ionisation_energy": {"eV": {"ωB97M-V": 9.66, "PBE0-D3(BJ)": 9.09, "r²SCAN-D4": 8.66, "B2GP-PLYP-D3(BJ)": 9.55}, "agreement": "They agree on its sign, and span 1.00 eV (10% of ωB97M-V's).", "of_which_eV": {"spin–orbit": 0.0}}, "adiabatic_ionisation_energy": {"eV": {"ωB97M-V": 8.71, "PBE0-D3(BJ)": 8.55, "r²SCAN-D4": 8.41, "B2GP-PLYP-D3(BJ)": 8.62}, "agreement": "They agree on its sign, and span 0.30 eV (3% of ωB97M-V's).", "of_which_eV": {"zero-point": -0.05, "spin–orbit": 0.0}}, "the_ion's_relaxation_from_the_neutral's_structure_in_ωB97M-V_eV": -0.9, "the_orbital_that_is_emptied_in_ωB97M-V": {"percent_on": {"O 2p": 48, "C 2p": 37, "H 1s": 5}, "rms_radius_Å": 2.4, "without_that_electron_it_is_a": "doublet"}}, "attachment": {"adiabatic_electron_affinity": {"eV": {"ωB97M-V": 0.66, "PBE0-D3(BJ)": 0.45, "r²SCAN-D4": 0.16, "B2GP-PLYP-D3(BJ)": 0.32}, "agreement": "They agree on its sign, and span 0.50 eV (76% of ωB97M-V's).", "of_which_eV": {"zero-point": 0.1, "spin–orbit": 0.0}}, "anion's_vertical_detachment_energy": {"eV": {"ωB97M-V": 1.57, "PBE0-D3(BJ)": 1.35, "r²SCAN-D4": 0.92, "B2GP-PLYP-D3(BJ)": 1.18}, "agreement": "They agree on its sign, and span 0.65 eV (41% of ωB97M-V's).", "of_which_eV": {"spin–orbit": 0.0}}, "the_extra_electron's_orbital_in_the_relaxed_anion_in_ωB97M-V": {"percent_on": {"Ti 3d": 81, "O 2p": 8, "beyond the free atoms' filled and partly filled shells": 8}, "rms_radius_Å": 1.2, "without_that_electron_it_is_a": "singlet"}, "notes": ["At the neutral's structure, Ti(OMe)3(OSiMe3)⁻ isn't bound in these calculations, so no vertical affinity is given."]}, "breaking": {"a_threshold_is": "The least energy that an electron has to bring, for two parts at rest in their lowest forms. An ion can appear later than that, since no barrier or rate of breaking is calculated, and attachment happens only at the molecule's resonances, which aren't calculated either. A negative threshold means that the step gives out energy. To break a bond into neutrals or an ion pair, an electron usually has to excite the molecule first, which can take several eV more than the energy given. Only the breaks that are listed were calculated, and another, such as one within a ligand or the loss of H2 or HX, may need less.", "breaks": [{"parts": [{"species": "Ti(OMe)2(OSiMe3)", "name": "dimethoxo(trimethylsiloxo)titanium", "spins": {"Ti(OMe)2(OSiMe3)": "doublet", "Ti(OMe)2(OSiMe3)⁺": "singlet", "Ti(OMe)2(OSiMe3)⁻": "singlet"}, "in_ωB97M-V_eV": {"adiabatic ionisation energy": 6.71, "adiabatic electron affinity": 0.31}}, {"species": "OCH3", "name": "methoxy radical", "spins": {"OCH3": "doublet", "OCH3⁺": "singlet", "OCH3⁻": "singlet"}, "in_ωB97M-V_eV": {"adiabatic ionisation energy, to OCH3⁺ (rearranged)": 7.17, "adiabatic electron affinity": 1.46}, "notes": ["OCH3⁺ has 1 stretched or broken C–H bond (1.89 Å) and 1 new O–H contact at a bonding distance (0.98 Å).", "In the search's def2-SVP, the lowest form with the neutral's bonds is a triplet 3.5 eV higher, which may not be a minimum."]}], "thresholds": [{"bond dissociation energy at 0 K": "Ti(OMe)3(OSiMe3) → Ti(OMe)2(OSiMe3) + OCH3", "eV": {"ωB97M-V": 3.88, "PBE0-D3(BJ)": 3.89, "r²SCAN-D4": 4.11, "B2GP-PLYP-D3(BJ)": 4.2}, "agreement": "They agree on its sign, and span 0.32 eV (8% of ωB97M-V's).", "of_which_eV": {"zero-point": -0.16, "spin–orbit": 0.0}}, {"dissociative ionisation": "e⁻ + Ti(OMe)3(OSiMe3) → Ti(OMe)2(OSiMe3)⁺ + OCH3 + 2 e⁻", "eV": {"ωB97M-V": 10.59, "PBE0-D3(BJ)": 10.43, "r²SCAN-D4": 10.45, "B2GP-PLYP-D3(BJ)": 10.59}, "agreement": "They agree on its sign, and span 0.16 eV (2% of ωB97M-V's).", "of_which_eV": {"zero-point": -0.12, "spin–orbit": 0.0}, "dissociation_energy_of_Ti(OMe)3(OSiMe3)⁺_into_these_in_ωB97M-V_eV": 1.88}, {"dissociative ionisation": "e⁻ + Ti(OMe)3(OSiMe3) → Ti(OMe)2(OSiMe3) + OCH3⁺ (rearranged) + 2 e⁻", "eV": {"ωB97M-V": 11.06, "PBE0-D3(BJ)": 11.25, "r²SCAN-D4": 11.55, "B2GP-PLYP-D3(BJ)": 11.38}, "agreement": "They agree on its sign, and span 0.49 eV (4% of ωB97M-V's).", "of_which_eV": {"zero-point": -0.05, "spin–orbit": 0.0}, "dissociation_energy_of_Ti(OMe)3(OSiMe3)⁺_into_these_in_ωB97M-V_eV": 2.35}, {"dissociative attachment": "e⁻ + Ti(OMe)3(OSiMe3) → Ti(OMe)2(OSiMe3)⁻ + OCH3", "eV": {"ωB97M-V": 3.58, "PBE0-D3(BJ)": 3.8, "r²SCAN-D4": 4.0, "B2GP-PLYP-D3(BJ)": 4.03}, "agreement": "They agree on its sign, and span 0.45 eV (13% of ωB97M-V's).", "of_which_eV": {"zero-point": -0.24, "spin–orbit": 0.0}, "dissociation_energy_of_Ti(OMe)3(OSiMe3)⁻_into_these_in_ωB97M-V_eV": 4.23}, {"dissociative attachment": "e⁻ + Ti(OMe)3(OSiMe3) → Ti(OMe)2(OSiMe3) + OCH3⁻", "eV": {"ωB97M-V": 2.42, "PBE0-D3(BJ)": 2.51, "r²SCAN-D4": 2.72, "B2GP-PLYP-D3(BJ)": 2.71}, "agreement": "They agree on its sign, and span 0.30 eV (12% of ωB97M-V's).", "of_which_eV": {"zero-point": -0.19, "spin–orbit": 0.0}, "dissociation_energy_of_Ti(OMe)3(OSiMe3)⁻_into_these_in_ωB97M-V_eV": 3.08}, {"ion pair": "e⁻ + Ti(OMe)3(OSiMe3) → Ti(OMe)2(OSiMe3)⁺ + OCH3⁻ + e⁻", "eV": {"ωB97M-V": 9.13, "PBE0-D3(BJ)": 9.06, "r²SCAN-D4": 9.06, "B2GP-PLYP-D3(BJ)": 9.09}, "agreement": "They agree on its sign, and span 0.07 eV (1% of ωB97M-V's).", "of_which_eV": {"zero-point": -0.15, "spin–orbit": 0.0}}]}, {"parts": [{"species": "Ti(OMe)3", "name": "trimethoxotitanium", "spins": {"Ti(OMe)3": "doublet", "Ti(OMe)3⁺": "singlet", "Ti(OMe)3⁻": "singlet"}, "in_ωB97M-V_eV": {"adiabatic ionisation energy": 6.77, "adiabatic electron affinity": 0.06}}, {"species": "OSiMe3", "name": "trimethylsiloxyl radical", "spins": {"OSiMe3": "doublet", "OSiMe3⁺": "singlet", "OSiMe3⁻": "singlet"}, "in_ωB97M-V_eV": {"adiabatic ionisation energy, to OSiMe3⁺ (rearranged)": 5.95, "adiabatic electron affinity": 2.89}, "notes": ["OSiMe3⁺ has 1 stretched or broken Si–C bond (2.78 Å) and 1 new C–O contact at a bonding distance (1.45 Å).", "In the search's def2-SVP, the lowest form with the neutral's bonds is a triplet 3.8 eV higher, which may not be a minimum."]}], "thresholds": [{"bond dissociation energy at 0 K": "Ti(OMe)3(OSiMe3) → Ti(OMe)3 + OSiMe3", "eV": {"ωB97M-V": 4.67, "PBE0-D3(BJ)": 4.67, "r²SCAN-D4": 4.88, "B2GP-PLYP-D3(BJ)": 5.03}, "agreement": "They agree on its sign, and span 0.36 eV (8% of ωB97M-V's).", "of_which_eV": {"zero-point": -0.11, "spin–orbit": 0.0}}, {"dissociative ionisation": "e⁻ + Ti(OMe)3(OSiMe3) → Ti(OMe)3⁺ + OSiMe3 + 2 e⁻", "eV": {"ωB97M-V": 11.44, "PBE0-D3(BJ)": 11.3, "r²SCAN-D4": 11.28, "B2GP-PLYP-D3(BJ)": 11.46}, "agreement": "They agree on its sign, and span 0.18 eV (2% of ωB97M-V's).", "of_which_eV": {"zero-point": -0.06, "spin–orbit": 0.0}, "dissociation_energy_of_Ti(OMe)3(OSiMe3)⁺_into_these_in_ωB97M-V_eV": 2.73}, {"dissociative ionisation": "e⁻ + Ti(OMe)3(OSiMe3) → Ti(OMe)3 + OSiMe3⁺ (rearranged) + 2 e⁻", "eV": {"ωB97M-V": 10.62, "PBE0-D3(BJ)": 10.7, "r²SCAN-D4": 11.02, "B2GP-PLYP-D3(BJ)": 10.93}, "agreement": "They agree on its sign, and span 0.40 eV (4% of ωB97M-V's).", "of_which_eV": {"zero-point": -0.01, "spin–orbit": 0.0}, "dissociation_energy_of_Ti(OMe)3(OSiMe3)⁺_into_these_in_ωB97M-V_eV": 1.91}, {"dissociative attachment": "e⁻ + Ti(OMe)3(OSiMe3) → Ti(OMe)3⁻ + OSiMe3", "eV": {"ωB97M-V": 4.61, "PBE0-D3(BJ)": 4.76, "r²SCAN-D4": 4.93, "B2GP-PLYP-D3(BJ)": 5.06}, "agreement": "They agree on its sign, and span 0.45 eV (10% of ωB97M-V's).", "of_which_eV": {"zero-point": -0.19, "spin–orbit": 0.0}, "dissociation_energy_of_Ti(OMe)3(OSiMe3)⁻_into_these_in_ωB97M-V_eV": 5.27}, {"dissociative attachment": "e⁻ + Ti(OMe)3(OSiMe3) → Ti(OMe)3 + OSiMe3⁻", "eV": {"ωB97M-V": 1.78, "PBE0-D3(BJ)": 1.93, "r²SCAN-D4": 2.11, "B2GP-PLYP-D3(BJ)": 2.07}, "agreement": "They agree on its sign, and span 0.33 eV (19% of ωB97M-V's).", "of_which_eV": {"zero-point": -0.13, "spin–orbit": 0.0}, "dissociation_energy_of_Ti(OMe)3(OSiMe3)⁻_into_these_in_ωB97M-V_eV": 2.43}, {"ion pair": "e⁻ + Ti(OMe)3(OSiMe3) → Ti(OMe)3⁺ + OSiMe3⁻ + e⁻", "eV": {"ωB97M-V": 8.55, "PBE0-D3(BJ)": 8.56, "r²SCAN-D4": 8.51, "B2GP-PLYP-D3(BJ)": 8.49}, "agreement": "They agree on its sign, and span 0.07 eV (1% of ωB97M-V's).", "of_which_eV": {"zero-point": -0.08, "spin–orbit": 0.0}}]}], "notes": ["In ωB97M-V the lowest dissociative ionisation here is e⁻ + Ti(OMe)3(OSiMe3) → Ti(OMe)2(OSiMe3)⁺ + OCH3 + 2 e⁻, at 10.59 eV. It's the lowest in the other methods too.", "In ωB97M-V the lowest dissociative attachment here is e⁻ + Ti(OMe)3(OSiMe3) → Ti(OMe)3 + OSiMe3⁻, at 1.78 eV. It's the lowest in the other methods too."]}, "structures": [{"species": "Ti(OMe)3(OSiMe3)", "spin": "singlet", "in_ωB97X-D3(BJ)": {"parts": [{"part": "Ti", "count": 1, "Hirshfeld_charge_e": 0.68}, {"part": "OMe", "count": 3, "distances_Å": {"Ti–O": 1.791}, "Hirshfeld_charge_e": -0.16}, {"part": "OSiMe3", "count": 1, "distances_Å": {"Ti–O": 1.807}, "Hirshfeld_charge_e": -0.21}], "angles_degrees": {"O–Ti–O": [108, 109, 111]}, "zero_point_energy_eV": 6.585, "atoms_Å": "Ti 0.000 0.000 0.000; C 0.075 -0.552 -2.953; O -0.097 0.199 -1.777; H 0.298 -1.609 -2.721; H 0.908 -0.139 -3.548; H -0.843 -0.512 -3.564; C -0.170 -2.755 1.200; O 0.318 -1.719 0.386; H -1.130 -2.473 1.668; H 0.556 -2.986 1.998; H -0.327 -3.666 0.597; C -2.764 1.117 0.359; O -1.575 0.458 0.717; H -3.635 0.521 0.680; H -2.815 2.103 0.852; H -2.821 1.266 -0.733; C 2.012 1.458 3.426; Si 1.583 2.251 1.790; C 0.046 3.299 1.978; C 3.007 3.291 1.178; O 1.290 1.063 0.686; H 1.180 0.832 3.787; H 2.222 2.219 4.196; H 2.902 0.816 3.330; H -0.792 2.693 2.358; H 0.216 4.129 2.684; H -0.257 3.733 1.011; H 2.765 3.753 0.207; H 3.244 4.098 1.890; H 3.911 2.676 1.044"}}, {"species": "Ti(OMe)3(OSiMe3)⁺", "spin": "doublet", "⟨S²⟩_in_ωB97M-V": 0.75, "starts_relaxed": {"by the learned potential": 40, "by DFT": 3}, "in_ωB97X-D3(BJ)": {"parts": [{"part": "Ti", "count": 1, "Hirshfeld_charge_e": 0.7, "Hirshfeld_spin": 0.0}, {"part": "OMe", "count": 2, "distances_Å": {"Ti–O": 1.746}, "Hirshfeld_charge_e": -0.07, "Hirshfeld_spin": 0.0}, {"part": "OMe", "count": 1, "distances_Å": {"Ti–O": 1.786}, "Hirshfeld_charge_e": -0.11, "Hirshfeld_spin": 0.0}, {"part": "OSiMe3", "count": 1, "distances_Å": {"Ti–O": 1.913}, "Hirshfeld_charge_e": 0.55, "Hirshfeld_spin": 0.99}], "angles_degrees": {"O–Ti–O": [104, 109, 110, 111, 112]}, "zero_point_energy_eV": 6.536, "atoms_Å": "Ti 0.000 0.000 0.000; C 0.079 -0.036 -3.119; O 0.268 -0.116 -1.721; H -0.143 -1.037 -3.519; H 1.000 0.344 -3.589; H -0.756 0.644 -3.350; C -0.198 -2.995 0.553; O -0.190 -1.588 0.722; H -1.190 -3.389 0.821; H 0.559 -3.444 1.214; H 0.030 -3.257 -0.492; C -2.787 0.840 0.788; O -1.431 0.991 0.401; H -2.951 -0.148 1.249; H -3.050 1.624 1.516; H -3.441 0.943 -0.092; C 0.516 1.392 3.575; Si 1.578 1.830 2.135; C 0.478 3.580 1.377; C 3.224 2.587 2.450; O 1.443 0.934 0.840; H -0.519 1.191 3.264; H 0.524 2.176 4.346; H 0.922 0.467 4.023; H -0.443 3.051 1.098; H 0.480 4.179 2.296; H 1.138 3.904 0.565; H 3.686 2.954 1.523; H 3.164 3.403 3.186; H 3.877 1.799 2.866"}}, {"species": "Ti(OMe)3(OSiMe3)⁻", "spin": "doublet", "⟨S²⟩_in_ωB97M-V": 0.75, "starts_relaxed": {"by the learned potential": 40, "by DFT": 3}, "in_ωB97X-D3(BJ)": {"parts": [{"part": "Ti", "count": 1, "Hirshfeld_charge_e": 0.5, "Hirshfeld_spin": 0.89}, {"part": "OMe", "count": 2, "distances_Å": {"Ti–O": 1.923}, "Hirshfeld_charge_e": -0.35, "Hirshfeld_spin": 0.04}, {"part": "OMe", "count": 1, "distances_Å": {"Ti–O": 1.904}, "Hirshfeld_charge_e": -0.36, "Hirshfeld_spin": 0.02}, {"part": "OSiMe3", "count": 1, "distances_Å": {"Ti–O": 1.928}, "Hirshfeld_charge_e": -0.44, "Hirshfeld_spin": 0.02}], "angles_degrees": {"O–Ti–O": [104, 105, 106, 108, 113, 120]}, "zero_point_energy_eV": 6.483, "atoms_Å": "Ti 0.000 0.000 0.000; C 1.843 1.575 1.603; O 0.737 1.604 0.762; H 1.799 2.389 2.360; H 1.932 0.620 2.168; H 2.797 1.706 1.045; C -1.666 1.927 -1.515; O -1.406 0.610 -1.150; H -1.447 2.106 -2.592; H -2.736 2.188 -1.363; H -1.063 2.655 -0.933; C -1.421 -0.448 2.550; O -0.647 -0.958 1.513; H -1.132 0.590 2.821; H -2.503 -0.428 2.293; H -1.318 -1.067 3.467; C 3.461 -1.065 -3.066; Si 1.851 -0.215 -2.571; C 2.181 1.637 -2.508; C 0.583 -0.531 -3.923; O 1.338 -0.778 -1.149; H 3.317 -2.157 -3.132; H 3.825 -0.706 -4.044; H 4.245 -0.874 -2.315; H 2.938 1.868 -1.742; H 2.539 2.019 -3.480; H 1.265 2.183 -2.232; H 0.884 -0.086 -4.887; H -0.383 -0.098 -3.614; H 0.433 -1.613 -4.074"}}], "run_times": ["ωB97X-D3(BJ) relaxations of a neutral species, with its vibrations, and its single points in four functionals and with spin–orbit coupling, and its ions at that structure, its Hartree–Fock orbitals and its dipole in small fields, in PySCF, 2 runs (25 to 30 atoms): 2,449 to 2,683 s each on 16 vCPUs (AMD EPYC).", "search over the ions' shapes, conformers and spins, with the learned potential OrbMol-v2, 5 runs (5 to 30 atoms): 34 to 255 s each on 4 vCPUs (AMD EPYC).", "ωB97X-D3(BJ) relaxations of a cation, with its vibrations, and its single points in four functionals and with spin–orbit coupling, in PySCF, 2 runs (25 to 30 atoms): 1,628 to 4,571 s each on 16 vCPUs (AMD EPYC, Intel Xeon).", "ωB97X-D3(BJ) relaxations of an anion, with its vibrations, and its single points in four functionals and with spin–orbit coupling, in PySCF, 2 runs (25 to 30 atoms): 3,635 to 4,612 s each on 16 vCPUs (AMD EPYC).", "search over shapes, conformers and spins, with the learned potential OrbMol-v2 (25 atoms): 42 s on 4 vCPUs (AMD EPYC).", "ωB97X-D3(BJ) relaxations of a neutral species, with its vibrations, and its single points in four functionals and with spin–orbit coupling, and its ions at that structure, its Hartree–Fock orbitals and its dipole in small fields, in PySCF, 2 runs (5 to 14 atoms): 64 to 1,105 s each on 4 vCPUs (AMD EPYC).", "ωB97X-D3(BJ) relaxations of a cation, with its vibrations, and its single points in four functionals and with spin–orbit coupling, in PySCF, 2 runs (5 to 14 atoms): 71 to 470 s each on 4 vCPUs (AMD EPYC).", "ωB97X-D3(BJ) relaxations of an anion, with its vibrations, and its single points in four functionals and with spin–orbit coupling, in PySCF, 2 runs (5 to 14 atoms): 70 to 505 s each on 4 vCPUs (AMD EPYC).", "ωB97X-D3(BJ) relaxations of a neutral species, with its vibrations, and its single points in four functionals and with spin–orbit coupling, and its ions at that structure, its Hartree–Fock orbitals and its dipole in small fields, in PySCF (16 atoms): 1,446 s on 8 vCPUs (AMD EPYC).", "ωB97X-D3(BJ) relaxations of a cation, with its vibrations, and its single points in four functionals and with spin–orbit coupling, in PySCF (16 atoms): 727 s on 8 vCPUs (Intel Xeon).", "ωB97X-D3(BJ) relaxations of an anion, with its vibrations, and its single points in four functionals and with spin–orbit coupling, in PySCF (16 atoms): 1,359 s on 8 vCPUs (AMD EPYC)."]}